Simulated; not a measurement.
{"formula": "Sr3Ga2Al4", "space_group": "C2/m", "property": "plasma frequency and Fermi velocity", "method": {"name": "r²SCAN", "program": "The DFT code and BoltzTraP2 26.3.1", "known_error": "In our tests on 28 metals, its plasma frequencies missed the measured ones by 13% in the median and were mostly too high, most of all in the magnets Fe and FeSn, at 1.7 and 2.6 times the measured."}, "notes": ["BoltzTraP2 interpolated the bands from 1842 irreducible k-points. The sums over the Fermi surface are at 300 K, without spin–orbit coupling. The plasma frequency is Drude's, unscreened. All electrons are taken to have one mean free path λ, which isn't calculated. Correlations that make electrons heavier are left out."], "structure": {"cell": {"a": 11.372, "b": 4.625, "c": 9.066, "beta": 104.42}, "sites": [["Sr", "2a", 0, 0, 0], ["Sr", "4i", 0.3676, 0, 0.3152], ["Ga", "4i", 0.3334, 0, 0.6756], ["Al", "4i", 0.1049, 0, 0.4311], ["Al", "4i", 0.2748, 0, 0.9386]], "relaxed_in": "r²SCAN", "starting_structure": "a calculated one from the Alexandria database"}, "values": {"plasma_frequency_eV": 2.51, "rms_fermi_velocity_1e5_m_per_s": 4.16, "resistivity_times_mean_free_path_1e-16_ohm_m2": 34.8, "lowest_plasma_frequency_eV": 1.99, "highest_plasma_frequency_eV": 3.16, "resistivity_times_mean_free_path_along_best_axis_1e-16_ohm_m2": 21.9, "resistivity_times_mean_free_path_along_worst_axis_1e-16_ohm_m2": 53.2}, "ground_state": {"method": "r²SCAN", "program": "dft", "energy_above_hull_meV_per_atom": 51, "magnetic_order": "none"}, "notes_on_the_results": {"notes": ["The plasma frequency is 3.16 eV along b, 2.22 at 11° from a and 1.99 at 11° from the normal to the ab plane, with a root mean square of 2.51. On their own k-mesh, these sums have 0.36 states per eV and atom at the Fermi level.", "The resistivity times λ is 21.9 × 10⁻¹⁶ Ω m² along b, 45.8 at 11° from a and 53.2 at 11° from the normal to the ab plane, with a harmonic mean of 34.8."]}, "run_times": {"this_property": ["r²SCAN single point with band energies, 7 runs (9 atoms, 200 k-points): from 8 s (bands at 262 k-points) to 34 s (bands at 1,842 k-points) on 16 vCPUs (AMD EPYC), summing to 1.9 min.", "BoltzTraP2, band interpolation and Boltzmann transport, 4 runs (9 atoms, 5 bands): from 4 s (112 irreducible k-points) to 18 s (1,842 irreducible k-points) on 4 vCPUs (AMD EPYC), summing to 32 s.", "Together these used 33 vCPU-minutes."]}}